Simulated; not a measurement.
{"formula": "C12H17N4O6P", "space_group": "Pmn2_1", "property": "effective masses", "method": {"name": "r²SCAN+rVV10 without spin–orbit coupling or phonons, as the bare bands' conductivity masses, averaged over each edge's carriers at 300 K", "program": "The DFT code and BoltzTraP2 26.3.1"}, "notes": ["A carrier's mass is the harmonic mean over directions.", "The distance to the next band is the least at one k-point, among the states within 0.1 eV of the edge.", "A density-of-states mass gives the effective density of states at 300 K, and can lie under the conductivity mass where a band isn't parabolic.", "Values are capped at 50 mₑ. A heavier mass is only rough, and the interpolation's noise can make it far too light.", "The remaining notes are on the crystal's structure and ground state.", "In a crystal of molecules, the gap in r²SCAN+rVV10 was typically 35 to 45% narrower than by G₀W₀ in our tests."], "structure": {"cell": {"a": 22.136, "b": 4.528, "c": 7.08}, "sites": [["C", "4b", 0.1152, 0.0845, 0], ["C", "4b", 0.1422, 0.7299, 0.2648], ["C", "4b", 0.1517, 0.8629, 0.0728], ["C", "4b", 0.1708, 0.0991, 0.7181], ["C", "4b", 0.1988, 0.7605, 0.9603], ["C", "4b", 0.2088, 0.879, 0.7822], ["H", "2a", 0, 0.4141, 0.2213], ["H", "2a", 0, 0.3769, 0.442], ["H", "2a", 0, 0.9918, 0.8011], ["H", "4b", 0.0667, 0.9897, 0.3207], ["H", "4b", 0.0771, 0.1822, 0.073], ["H", "4b", 0.0861, 0.7354, 0.4932], ["H", "4b", 0.0945, 0.3702, 0.7737], ["H", "4b", 0.1745, 0.2058, 0.5812], ["H", "4b", 0.2279, 0.5867, 0.0132], ["H", "4b", 0.2459, 0.7997, 0.6968], ["P", "2a", 0, 0.6801, 0.8105], ["O", "2a", 0, 0.267, 0.3245], ["O", "2a", 0, 0.5878, 0.0145], ["O", "4b", 0.0568, 0.5856, 0.7009], ["O", "4b", 0.1769, 0.5331, 0.3203], ["N", "4b", 0.0964, 0.8335, 0.3664], ["N", "4b", 0.1256, 0.194, 0.8282]], "relaxed_in": "r²SCAN+rVV10", "starting_structure": "a measured one from the Crystallography Open Database"}, "values": {"electron_mass_mₑ": 3.2, "electron_masses_by_direction_mₑ": {"along c": 1.6, "along b": 3.3, "along a": "over 50"}, "electron_density_of_states_mass_mₑ": 3.9, "effective_density_of_conduction_states_at_300_K_per_cm3": 1.9e+20, "conduction_bottom_at": "Γ", "distance_to_the_next_conduction_band_eV": 0.0, "hole_mass_mₑ": 19, "hole_masses_by_direction_mₑ": {"along c": 7.0, "along b": "over 50", "along a": "over 50"}, "hole_density_of_states_mass_mₑ": 12, "effective_density_of_valence_states_at_300_K_per_cm3": 1e+21, "valence_top_at": "Γ", "distance_to_the_next_valence_band_eV": 0.0}, "ground_state": {"method": "r²SCAN+rVV10", "program": "dft", "energy_above_hull_meV_per_atom": 187, "magnetic_order": "none"}, "notes_on_the_results": {"notes": ["Electrons, whose edge lies at Γ: 1.55 mₑ along c, 3.32 along b and 360 along a, with a harmonic mean of 3.16. Their density-of-states mass, with all bands and valleys, is 3.87 mₑ. Two bands meet at the edge, to within 5 meV.", "Holes, whose edge lies at Γ: 7.03 mₑ along c, 83 along b and 330 along a, with a harmonic mean of 19.1. Their density-of-states mass, with all bands and valleys, is 11.9 mₑ. At the edge's own wavevector, the next band lies 0.01 eV lower. Among the states within 0.1 eV of the edge, that vertical distance falls to zero."], "on_the_method": {"known_error": "We have no test on crystals of molecules or on bands as narrow as its electrons' and holes', whose masses depend strongly on the functional, and whose real carriers often hop as small polarons."}}, "run_times": {"this_property": ["r²SCAN+rVV10 single point with band energies, 5 runs (80 atoms, 18 k-points): from 20 s (bands at 27 k-points) to 6.1 min (bands at 320 k-points) on 16 vCPUs, summing to 13 min.", "BoltzTraP2, band interpolation and Boltzmann transport (80 atoms, 12 bands, 192 irreducible k-points): 4 s on 4 vCPUs (AMD EPYC).", "Together these used 3.6 vCPU-hours."]}}